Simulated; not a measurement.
{"material": "amorphous Hf₇₀La₂₃Y₇ oxynitride with 43% N", "nominal_atomic_percent": {"Hf": 27.75, "La": 9.12, "N": 25.95, "O": 34.4, "Y": 2.77}, "how_its_cells_were_made": "The learned potential PET-MAD-S 1.6 cooled 6 melts of about 100 atoms (starting temperature 4400 to 4500 K) at 98 to 300 K/ps, with its pressure corrected to DFT's, to 45% of their starting temperature, and then to 300 K in a few ps. VASP, in r²SCAN+rVV10 without spin, then relaxed each glass's atoms and volume at 0 K. Springs kept the hot anions from pairing. So fast a quench leaves more disorder than a real glass has, and the composition may really crystallise or unmix.", "cell": "Number 1 of 6. One cell's values scatter about the glass's.", "atoms_in_the_cell": {"Hf": 28, "La": 9, "N": 26, "O": 35, "Y": 3}, "structure": {"method": "A learned potential's quench, last relaxed in r²SCAN+rVV10 by our DFT code.", "cubic_cell_side_angstrom": 11.243, "positions_angstrom": {"Hf": [[5.02, 2.56, 1.27], [1.3, 10.59, 4.12], [1.82, 6.91, 8.04], [4.96, 10.22, 1.17], [2.42, 0.95, 1.73], [9.91, 1.17, 8.96], [10.22, 5.32, 7.72], [7.7, 6.3, 5.26], [4.49, 5.57, 6.33], [1.95, 3.86, 7.76], [6.81, 9.18, 3.65], [2.51, 1.7, 10.02], [0.99, 10.12, 10.25], [4.79, 2.0, 7.23], [7.2, 4.09, 7.83], [2.57, 2.82, 4.5], [4.5, 5.69, 10.11], [10.28, 4.71, 2.44], [0.71, 5.4, 5.15], [6.14, 0.94, 9.94], [3.04, 8.15, 4.62], [11.18, 3.64, 10.15], [7.65, 1.27, 2.58], [5.14, 6.54, 2.98], [4.52, 11.06, 4.38], [10.68, 1.51, 1.39], [7.21, 7.32, 8.68], [7.63, 7.02, 1.11]], "La": [[1.4, 0.22, 7.16], [8.41, 9.87, 11.02], [2.26, 4.68, 1.46], [4.22, 9.42, 9.06], [10.02, 8.81, 7.03], [7.43, 11.17, 6.91], [10.13, 2.41, 5.12], [7.79, 3.84, 10.99], [10.27, 8.04, 3.48]], "N": [[6.15, 11.14, 2.76], [0.39, 5.6, 9.21], [2.88, 10.22, 5.4], [1.32, 8.69, 3.49], [9.96, 5.73, 4.23], [3.33, 10.72, 2.65], [3.35, 2.72, 2.47], [4.16, 1.03, 0.1], [5.44, 3.85, 6.77], [3.03, 2.19, 8.04], [0.74, 0.97, 2.88], [3.12, 6.47, 3.25], [1.08, 0.71, 0.1], [4.91, 8.51, 3.74], [0.52, 2.24, 8.81], [10.68, 10.49, 9.03], [0.04, 4.09, 6.51], [8.33, 7.51, 10.39], [6.56, 2.34, 8.55], [3.32, 5.41, 8.39], [8.98, 5.41, 1.05], [5.77, 5.46, 4.57], [4.42, 1.74, 5.15], [2.67, 4.42, 5.78], [9.19, 4.01, 8.93], [0.36, 6.95, 6.6]], "O": [[9.14, 0.2, 1.64], [9.75, 2.18, 10.81], [6.17, 10.27, 5.29], [3.44, 9.3, 0.16], [6.57, 5.23, 9.37], [5.32, 7.47, 9.45], [6.88, 1.69, 0.45], [0.46, 8.67, 0.24], [7.7, 9.15, 8.06], [6.54, 3.02, 2.54], [0.15, 3.52, 1.01], [3.08, 6.4, 0.06], [5.83, 6.11, 1.08], [4.82, 3.94, 11.19], [0.36, 6.24, 1.71], [1.27, 1.64, 5.42], [7.34, 7.12, 3.26], [5.97, 10.24, 10.59], [8.38, 8.49, 5.1], [7.86, 1.52, 4.59], [5.27, 0.11, 8.1], [1.82, 8.63, 8.92], [6.33, 6.54, 6.86], [8.07, 4.31, 5.9], [11.05, 10.24, 5.47], [0.91, 3.97, 3.63], [3.27, 7.37, 6.48], [2.05, 3.62, 10.44], [9.46, 2.75, 2.65], [6.6, 8.9, 1.47], [8.77, 6.68, 7.3], [9.26, 8.3, 1.52], [2.48, 11.05, 9.17], [9.51, 1.13, 7.01], [8.04, 0.36, 9.44]], "Y": [[6.32, 3.28, 4.72], [2.18, 7.99, 1.45], [10.47, 6.89, 11.12]]}}, "density": {"method": "The volume that VASP's r²SCAN+rVV10 gave after the learned potential's quench.", "known_error": "It was 4% from the measured density (root mean square) in 45 oxide glasses and dense films.", "g_per_cm3": 8.69}, "thermal_conductivity": {"method": "Calculated by the harmonic theory of Allen and Feldman, in r²SCAN+rVV10 without spin, by our plane-wave PAW DFT code. That relaxed the cell's atoms again at its volume, to 0.003 eV/Å, and found its force constants by perturbation theory, at 500 eV and Γ. They were interpolated to 4×4×4 wavevectors, with the long-ranged forces of the Born charges. A mode's diffusivity sums its couplings to the others by the heat flux, and we gave that sum's delta function a Gaussian's standard deviation of 0.98 meV, which is four spacings of the lower half of the modes. The modes have Bose–Einstein statistics, and the structure is frozen at every temperature. Anharmonicity, the long free paths of sound waves, any electrons' heat and a film's interfaces are left out.", "known_error": "It usually reads low, and it failed its check on films. For about 55 bulk oxide glasses at room temperature, it gave a median 0.8 of the measured value, and 0.65 to 1.1 for eight in ten. About a quarter of those were measured as diffusivities, which we multiplied by our own heat capacities. For 19 oxide and nitride films the median was 0.8 too, but that range was 0.5 to 1.6, and it predicted the changes between one laboratory's films no better than assuming none. In–Zn and In–Ga–Zn oxides read 0.45 to 0.75, and no oxide of Hf or Zr could be checked. Other temperatures are nearly unchecked, and the cold values can be much lower still, as Si₃N₄'s was at 100 K.", "at_300_k_w_per_m_k": 0.782, "along_x_y_and_z_at_300_k_w_per_m_k": [0.802, 0.773, 0.77], "by_temperature_w_per_m_k": {"100 K": 0.419, "150 K": 0.556, "200 K": 0.657, "250 K": 0.73, "300 K": 0.782, "400 K": 0.845, "500 K": 0.88, "600 K": 0.901}}, "dielectric_response": {"method": "Perturbation theory in r²SCAN+rVV10 by our DFT code, on a shifted 2×2×2 mesh, with the ions' part from the harmonic modes at Γ. One soft mode can dominate that part in a cell.", "known_error": "These weren't themselves checked against measurements. In 356 oxide cells both constants were a median 2% above those of a method in VASP, whose static constant erred by about 25% against measured oxides. That one was 1.6 to 1.8 times too high for five of nine films with much La or Zr, and only 0.4 to 0.6 of the four highest measured constants, those of Nb₂O₅, SrTa₂O₆, LaLuO₃ and a bismuth borate.", "electronic_dielectric_constant": 5.61, "static_dielectric_constant": 27.7, "mean_born_charges_e": {"Hf": 4.6, "La": 4.4, "N": -3.23, "O": -2.74, "Y": 3.88}}, "notes_on_the_results": {"remarks": ["3 of the 6 melts showed Bragg peaks at first, and ended amorphous only when cooled again, faster."]}, "run_times": ["r²SCAN+rVV10 relaxation, perturbation theory with a field and Allen–Feldman sums in our DFT code (101 atoms): 948 s on 16 vCPUs (AMD EPYC)."]}